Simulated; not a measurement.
{"material": "GaSe-type Ga₂SSe (S–Ga–Ga–Se from the bottom) on H-MoTe₂, antiparallel", "series": ["One layer on H-MoTe₂, antiparallel, on a common lattice: the upper layer changes", "GaSe-type Ga₂SSe (S–Ga–Ga–Se from the bottom) on one layer, antiparallel, on a common lattice: the lower layer changes"], "method": "Plane-wave PAW DFT in VASP, with static nuclei and a dipole correction, for a free-standing stack. It's relaxed in r²SCAN+rVV10 at 480 eV and 12×12 k-points, and again in each of rev-vdW-DF2, optB86b-vdW and LDA, on that method's own lattice. The layers are strained to one lattice, at which their tensions cancel, so there is no moiré. HSE06-D3(BJ) gives single points on the r²SCAN+rVV10 structures, at 350 eV and 9×9 k-points. Levels are generalised Kohn–Sham ones, on the mesh and the lines of symmetry, or for HSE06 on its mesh and at the main method's edges and valleys. Spin–orbit coupling is left out unless it's named, and starts with spin were tried in r²SCAN+rVV10. Each layer's type of structure is assumed, and it may never have been made in that form. The whole upper layer is shifted along the cell's long diagonal, and at each shift only its mean place in the plane is held. Each stacking keeps its symmetry, which in the hollows is threefold. Barriers and stresses are read from a Fourier series through those energies and slopes. Real bilayers switch by moving their walls, so the barrier gives no coercive field. The FFT grids are set by hand, so that compared runs share them, and VASP warns wherever one is under its accurate size.", "definitions": "In the eclipsed stacking the facing anions lie over each other, and the hollow ones are a third and two thirds of the cell's long diagonal from it. A stacking's letters are its planes' sites from the bottom, with capitals for the anions and a space between layers. Two layers are parallel if the sites run the same way from the first plane of each to its second. The binding energy is against the layers alone on the same lattice, per area of one interface, and a spacing is between the facing planes of atoms. The potential's step is the electrostatic potential in the vacuum above less that below, and so is positive where the dipole points up. An electron's vacuum level is that much higher below than above. The polarisation is the dipole per area, which is ε₀ times the step. The moved electrons are those that cross the middle of a gap as the layers are put together.", "known_errors": ["Against measurements, r²SCAN+rVV10's mean absolute error, as a share of their mean, is 16% for the steps of BN's and four dichalcogenides' parallel stacks of 2 to 6 layers (chiefly Wang et al., arXiv:2108.07659, and Cao et al., arXiv:2407.20303; 14 values, mostly too low; 18% in changes between like cases, with 13 of 16 the right way; mark met); 2.8% for a BN bilayer's steps up to 1.7 GPa (arXiv:2609.30491; 5 values, mostly too high; 13% in changes between like cases, with 10 of 10 the right way; mark met); 6% for the splittings at K between the layers of WSe₂ (2 values; 36% in changes between like cases, with 1 of 1 the right way; mark met); 7% for bilayers' shear modes (10 values, mostly too low; 29% in changes between like cases, with 4 of 4 the right way; mark met); 6% for their breathing modes (7 values, mostly too low; 48% in changes between like cases, with 5 of 5 the right way; mark met); 51% for a shear wall's width in WS₂ (Weston et al., arXiv:1911.12664, who don't define it; 1 value, too high; mark missed); 0.3% for hexagonal layers' lattice constants, against their bulk crystals' (11 values, mostly too high; 2.2% in changes between like cases, with 53 of 53 the right way; mark met); 1.6% for the distances between layers' middles, against their bulk crystals' (13 values, mostly too high; 3.4% in changes between like cases, with 67 of 67 the right way; mark met). The marks are our own, and were set beforehand.", "Barriers and binding energies weren't checked against measurements. In an early sample of these bilayers, the bridge's energy differs from the RPA's by 6% (40 cases, and 30% at worst) in r²SCAN+rVV10, and by 77% (40 cases, mostly above, and 124% at worst) in HSE06-D3(BJ). Neither the RPA nor HSE06-D3(BJ) has its own spacings, on which that energy depends steeply.", "The LDA has no long-range dispersion. Its binding energies in an early sample of bilayers differ from r²SCAN+rVV10's by 34% (144 cases, mostly below, and 50% at worst).", "In an early sample, Quantum ESPRESSO differs from VASP by 7% (47 cases, mostly below, and at worst −9.9 against +1.9 mV) in the step, and 11% (56 cases, mostly below, and 18% at worst) in the bridge's energy. Each such percentage is the sum of the differences' sizes over the sum of the values'. A later case can differ by more than the sample's worst.", "A Janus layer's own step differs between the codes through Quantum ESPRESSO's potentials, which were made for PBE. In one MoSSe layer its step is 11% under VASP's with PseudoDojo's and 5% over with SG15's, while harder potentials move VASP's by under 2%.", "Band edges and gaps weren't checked against measurements. These methods' gaps, HSE06's included, are usually under a free layer's quasiparticle gap."], "layers_from_the_bottom": [{"layer": "H-MoTe₂", "structure": "trigonal prismatic (H)", "r²SCAN+rVV10": {"own_lattice_constant_A": 3.536, "strain_percent": 1.8, "size_of_its_own_step_V": 0.0}}, {"layer": "GaSe-type Ga₂SSe (S–Ga–Ga–Se from the bottom)", "structure": "of GaSe's type", "r²SCAN+rVV10": {"own_lattice_constant_A": 3.664, "strain_percent": -1.76, "size_of_its_own_step_V": 0.215}}], "symmetry": "The two hollow stackings aren't related by symmetry, so they can differ in energy, and their dipoles needn't be opposite.", "lattice_constant_A": {"r²SCAN+rVV10": 3.6, "rev-vdW-DF2": 3.603, "optB86b-vdW": 3.596, "LDA": 3.539}, "binding_energy_in_the_lower_hollow_meV_per_A2": {"r²SCAN+rVV10": 17.57, "LDA": 10.72}, "stackings": {"first hollow": {"sites": "AbA BaaB", "spacing_A": {"r²SCAN+rVV10": 3.402, "rev-vdW-DF2": 3.311, "optB86b-vdW": 3.315, "LDA": 3.198}, "potential's_step_mV": {"r²SCAN+rVV10": 241.7, "rev-vdW-DF2": 249.5, "optB86b-vdW": 251.7, "LDA": 214.2, "HSE06-D3(BJ)": 238.6}, "upward_force_left_on_the_upper_layer_eV_per_A_per_cell": {"HSE06-D3(BJ)": -0.116}, "electrons_moved_up_1e12_per_cm2": {"r²SCAN+rVV10": [-0.28]}, "shear_mode_of_rigid_layers_per_cm": {"r²SCAN+rVV10": 14.2, "rev-vdW-DF2": 14.5, "optB86b-vdW": 14.5, "LDA": 16.0}, "breathing_mode_of_rigid_layers_per_cm": {"r²SCAN+rVV10": 26.0, "rev-vdW-DF2": 26.7, "optB86b-vdW": 26.5, "LDA": 27.3}, "gap_eV": {"r²SCAN+rVV10": 1.045, "rev-vdW-DF2": 0.978, "rev-vdW-DF2 with spin–orbit coupling": 0.848, "optB86b-vdW": 0.99, "LDA": 1.081, "HSE06": 1.347}, "valence_and_conduction_edges_against_the_vacuum_above_eV": {"r²SCAN+rVV10": [-4.926, -3.881], "rev-vdW-DF2": [-4.953, -3.975], "rev-vdW-DF2 with spin–orbit coupling": [-4.823, -3.976], "optB86b-vdW": [-4.898, -3.909], "LDA": [-5.035, -3.954], "HSE06": [-5.057, -3.709]}, "their_places": {"r²SCAN+rVV10": ["K, with 100% and 0% on the layers from the bottom", "K, with 100% and 0% on the layers from the bottom"], "rev-vdW-DF2 with spin–orbit coupling": ["K, with 100% and 0% on the layers from the bottom", "K, with 100% and 0% on the layers from the bottom"], "HSE06": ["K, with 100% and 0% on the layers from the bottom", "K, with 100% and 0% on the layers from the bottom"]}}, "second hollow": {"sites": "AbA CbbC", "energy_over_the_first_hollow_meV_per_cell": {"r²SCAN+rVV10": 11.16, "optB86b-vdW": 9.08, "LDA": 16.53, "HSE06-D3(BJ)": 10.99}, "spacing_A": {"r²SCAN+rVV10": 3.425, "rev-vdW-DF2": 3.306, "optB86b-vdW": 3.321, "LDA": 3.21}, "potential's_step_mV": {"r²SCAN+rVV10": 253.6, "rev-vdW-DF2": 247.9, "optB86b-vdW": 251.9, "LDA": 216.2, "HSE06-D3(BJ)": 254.8}, "upward_force_left_on_the_upper_layer_eV_per_A_per_cell": {"HSE06-D3(BJ)": -0.112}, "electrons_moved_up_1e12_per_cm2": {"r²SCAN+rVV10": [-0.53]}, "shear_mode_of_rigid_layers_per_cm": {"r²SCAN+rVV10": 12.3, "rev-vdW-DF2": 13.5, "optB86b-vdW": 13.3, "LDA": 13.8}, "breathing_mode_of_rigid_layers_per_cm": {"r²SCAN+rVV10": 23.4, "rev-vdW-DF2": 24.0, "optB86b-vdW": 23.8, "LDA": 23.0}, "gap_eV": {"r²SCAN+rVV10": 1.031, "rev-vdW-DF2": 0.959, "rev-vdW-DF2 with spin–orbit coupling": 0.827, "optB86b-vdW": 0.972, "LDA": 1.053, "HSE06": 1.335}, "valence_and_conduction_edges_against_the_vacuum_above_eV": {"r²SCAN+rVV10": [-4.905, -3.874], "rev-vdW-DF2": [-4.941, -3.982], "rev-vdW-DF2 with spin–orbit coupling": [-4.81, -3.983], "optB86b-vdW": [-4.885, -3.914], "LDA": [-5.013, -3.96], "HSE06": [-5.033, -3.698]}, "their_places": {"r²SCAN+rVV10": ["K, with 100% and 0% on the layers from the bottom", "K, with 100% and 0% on the layers from the bottom"], "rev-vdW-DF2 with spin–orbit coupling": ["K, with 100% and 0% on the layers from the bottom", "K, with 100% and 0% on the layers from the bottom"], "HSE06": ["K, with 100% and 0% on the layers from the bottom", "K, with 100% and 0% on the layers from the bottom"]}}, "bridge": {"sites": "midway between the hollows", "energy_over_the_first_hollow_meV_per_cell": {"r²SCAN+rVV10": 19.05, "LDA": 23.52, "HSE06-D3(BJ)": 28.92}, "spacing_A": {"r²SCAN+rVV10": 3.521, "LDA": 3.346}, "potential's_step_mV": {"r²SCAN+rVV10": 248.0, "LDA": 216.6, "HSE06-D3(BJ)": 247.6}, "upward_force_left_on_the_upper_layer_eV_per_A_per_cell": {"HSE06-D3(BJ)": -0.108}}, "eclipsed": {"sites": "AbA AccA", "energy_over_the_first_hollow_meV_per_cell": {"r²SCAN+rVV10": 71.94, "optB86b-vdW": 72.88, "LDA": 67.85, "HSE06-D3(BJ)": 121.05}, "spacing_A": {"r²SCAN+rVV10": 4.03, "rev-vdW-DF2": 3.932, "optB86b-vdW": 3.929, "LDA": 3.925}, "potential's_step_mV": {"r²SCAN+rVV10": 241.3, "rev-vdW-DF2": 258.2, "optB86b-vdW": 261.6, "LDA": 213.4, "HSE06-D3(BJ)": 243.5}, "upward_force_left_on_the_upper_layer_eV_per_A_per_cell": {"HSE06-D3(BJ)": -0.091}}}, "sliding_between_the_hollows": {"change_in_the_step_from_the_first_to_the_second_mV": {"r²SCAN+rVV10": 11.8, "rev-vdW-DF2": -1.6, "optB86b-vdW": 0.2, "LDA": 2.1, "HSE06-D3(BJ)": 16.1}, "half_the_change_in_polarisation_pC_per_m": {"r²SCAN+rVV10": 0.052, "rev-vdW-DF2": 0.007, "optB86b-vdW": 0.001, "LDA": 0.009, "HSE06-D3(BJ)": 0.071}, "methods_agree_on_that_change's_sign": "no", "methods_agree_on_the_lower_hollow": "yes", "barrier_from_the_lower_hollow_meV_per_cell": {"r²SCAN+rVV10": 19.72, "LDA": 24.91}, "barrier_from_the_lower_hollow_meV_per_A2": {"r²SCAN+rVV10": 1.757, "LDA": 2.296}, "barrier_from_the_higher_hollow_meV_per_cell": {"r²SCAN+rVV10": 8.56, "LDA": 8.37}, "largest_shear_stress_out_of_the_lower_hollow_MPa": {"r²SCAN+rVV10": 372.0, "optB86b-vdW": 375.0, "LDA": 474.0}}, "r²SCAN+rVV10_along_the_long_diagonal": {"shift_from_the_eclipsed_stacking_A": [0.0, 1.039, 2.078, 2.598, 3.118, 3.637, 4.157, 5.196], "energy_meV_per_cell": [71.94, 45.3, 0.0, 9.31, 19.05, 17.07, 11.16, 47.87], "spacing_A": [4.03, 3.759, 3.402, 3.459, 3.521, 3.485, 3.425, 3.773], "potential's_step_mV": [241.3, 244.7, 241.7, 244.6, 248.0, 251.8, 253.6, 247.0]}, "r²SCAN+rVV10_structure_in_the_first_hollow": {"cell_A": [[3.1175, -1.7999, 0.0], [3.1175, 1.7999, 0.0], [0.0, 0.0, 26.0]], "fractional_positions": {"Te": "0.0000 0.0000 0.2747; 0.0000 0.0000 0.4113", "Mo": "0.3333 0.3333 0.3430", "S": "0.3333 0.3333 0.5421", "Ga": "0.0000 0.0000 0.5832; 0.0000 0.0000 0.6767", "Se": "0.3333 0.3333 0.7241"}}, "run_times": ["r²SCAN+rVV10 relaxation in VASP, 10 runs (3 to 4 atoms): 48 to 804 s each on 8 vCPUs (AMD EPYC, Intel Xeon).", "r²SCAN+rVV10 relaxation in VASP, 10 runs (4 to 7 atoms): 506 to 1,158 s each on 16 vCPUs (AMD EPYC).", "r²SCAN+rVV10 single point and bands in VASP, 2 runs (7 atoms): 189 to 395 s each on 32 vCPUs (Intel Xeon).", "r²SCAN+rVV10 single points in VASP, 2 runs (7 atoms): 976 to 997 s each on 16 vCPUs (AMD EPYC).", "rev-vdW-DF2 relaxation in VASP, 13 runs (3 to 7 atoms): 59 to 624 s each on 8 vCPUs (AMD EPYC, Intel Xeon).", "rev-vdW-DF2 relaxation in VASP, 5 runs (7 atoms): 376 to 464 s each on 16 vCPUs (AMD EPYC).", "rev-vdW-DF2 single point and bands in VASP, 2 runs (7 atoms): 198 to 224 s each on 16 vCPUs (Intel Xeon).", "rev-vdW-DF2 single point and bands with spin–orbit coupling in VASP, 2 runs (7 atoms): 845 to 875 s each on 32 vCPUs (AMD EPYC).", "rev-vdW-DF2 single points in VASP, 2 runs (7 atoms): 578 to 679 s each on 8 vCPUs (Intel Xeon).", "optB86b-vdW relaxation in VASP, 13 runs (3 to 7 atoms): 50 to 498 s each on 8 vCPUs (AMD EPYC, Intel Xeon).", "optB86b-vdW relaxation in VASP, 5 runs (7 atoms): 194 to 440 s each on 16 vCPUs (AMD EPYC, Intel Xeon).", "optB86b-vdW single point and bands in VASP, 2 runs (7 atoms): 167 to 354 s each on 16 vCPUs (AMD EPYC).", "optB86b-vdW single points in VASP, 2 runs (7 atoms): 426 to 602 s each on 8 vCPUs (AMD EPYC).", "LDA relaxation in VASP, 13 runs (3 to 7 atoms): 26 to 217 s each on 8 vCPUs (AMD EPYC, Intel Xeon).", "LDA relaxation in VASP, 5 runs (7 atoms): 211 to 432 s each on 16 vCPUs (AMD EPYC, Intel Xeon).", "LDA single point and bands in VASP, 2 runs (7 atoms): 86 to 111 s each on 16 vCPUs (AMD EPYC, Intel Xeon).", "LDA single points in VASP, 2 runs (7 atoms): 303 to 456 s each on 8 vCPUs (AMD EPYC).", "HSE06-D3(BJ) single point in VASP, 4 runs (7 atoms): 1,827 to 5,126 s each on 32 vCPUs (AMD EPYC, Intel Xeon).", "r²SCAN+rVV10 single points with spin in VASP, 2 runs (7 atoms): 490 to 939 s each on 16 vCPUs (AMD EPYC).", "r²SCAN+rVV10 single points of the layers, together and alone, in VASP, 2 runs (7 atoms): 434 to 613 s each on 16 vCPUs (AMD EPYC, Intel Xeon).", "r²SCAN+rVV10 relaxation in VASP (7 atoms): 2,118 s on 32 vCPUs (AMD EPYC)."]}